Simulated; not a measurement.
{"formula": "Li2O2", "space_group": "P4_2/mnm", "property": "effective masses", "method": {"name": "r²SCAN without spin–orbit coupling or phonons, as the bare bands' conductivity masses, averaged over each edge's carriers at 300 K", "program": "The DFT code and BoltzTraP2 26.3.1", "known_error": "In our tests against HSE06 with spin–orbit coupling, r²SCAN's mean masses were 8% off for the electrons of 12 semiconductors and 13% off for the holes of nine, which were mostly too light."}, "notes": ["A carrier's mass is the harmonic mean over directions.", "The distance to the next band is the least at one k-point, among the states within 0.1 eV of the edge.", "The remaining notes are on the crystal's structure and ground state.", "The gap in r²SCAN is typically 20 to 30% too narrow, by our tests."], "caution": "The crystal's structure or ground state is in some doubt; see the notes after the results.", "values": {"electron_mass_mₑ": 1.3, "electron_masses_by_direction_mₑ": {"in the ab plane": 1.0, "along c": 2.1}, "electron_density_of_states_mass_mₑ": 2.2, "effective_density_of_conduction_states_at_300_K_per_cm3": 7.9e+19, "conduction_bottom_at": "A", "distance_to_the_next_conduction_band_eV": 0.0, "hole_mass_mₑ": 2.9, "hole_masses_by_direction_mₑ": {"in the ab plane": 2.7, "along c": 3.4}, "hole_density_of_states_mass_mₑ": 2.8, "effective_density_of_valence_states_at_300_K_per_cm3": 1.2e+20, "valence_top_at": "Γ", "distance_to_the_next_valence_band_eV": 0.42}, "structure": {"cell": {"a": 4.729, "c": 3.437}, "sites": [["Li", "4f", 0.2365, 0.2365, 0], ["O", "4g", 0.3871, 0.6129, 0]], "relaxed_in": "r²SCAN", "starting_structure": "a calculated one from the Alexandria database"}, "ground_state": {"method": "r²SCAN", "program": "dft", "energy_above_hull_meV_per_atom": 46, "magnetic_order": "none"}, "notes_on_the_results": {"notes": ["Two bands meet at the conduction bottom, to within 5 meV.", "The remaining notes are on the crystal's structure and ground state.", "The crystal lies 46 meV per atom above another structure of this formula, one from the Materials Project in space group P6_3/mmc."]}, "run_times": {"this_property": ["r²SCAN single point with band energies, 6 runs (8 atoms, 175 k-points): from 5 s (bands at 26 k-points) to 8 s (bands at 320 k-points) on 4 vCPUs (AMD EPYC), summing to 42 s.", "BoltzTraP2, band interpolation and Boltzmann transport (8 atoms, 4 bands, 580 irreducible k-points): 38 s on 4 vCPUs (AMD EPYC).", "Together these used 5.3 vCPU-minutes."]}}